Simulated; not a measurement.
{"formula": "TlFe(PO4)2", "space_group": "C2/m", "property": "refractive index and optical absorption", "method": {"name": "r²SCAN+U by independent particles, moved to HSE06's gap, without excitons, local fields, phonons or spin–orbit coupling", "program": "dft", "known_error": "We have no test on magnets, and in our tests on 54 other crystals with direct gaps over 1.2 eV, it missed the refractive index measured below the gap by 3% on average."}, "notes": ["In a magnet one shift for all transitions is crude, and those within an ion's own shell, which colour many such crystals, are missing. If p, d or f levels of Tl form a band edge, spin–orbit coupling mixes them, which can brighten a weak or forbidden transition, though not one that parity forbids, and can shrink the spread between polarisations.", "The onsets share the error of HSE06's gap. In our tests on 44 magnetic insulators of 3d metals, HSE06 missed the measured gap, mostly an edge of absorption, by 0.7 eV on average, and was usually too wide.", "The remaining notes are on the crystal's structure and ground state.", "In our tests on oxides, the gap in r²SCAN with a U missed measured ones by 0.5 eV on average, and was about as often too wide as too narrow.", "r²SCAN+U can choose the wrong magnetic order, or give one to a crystal that really has none."], "values": {"refractive_index_at_long_wavelengths": 1.88, "electronic_permittivity": 3.54, "refractive_index_at_589_nm": 1.94, "refractive_index_at_589_nm_by_polarisation": {"along b": 1.86, "nearly perpendicular to the ab plane": 1.93, "at 8° from a": 2.02}, "birefringence_at_long_wavelengths": 0.133, "birefringence_at_589_nm": 0.157, "abbe_number": 20, "onset_of_direct_absorption_at_1_per_μm_eV": 3.66, "onset_above_band_gap_eV": 0.35, "onset_of_direct_absorption_at_10_per_μm_eV": 4.02, "direct_absorption_at_589_nm_per_μm": 0, "efficiency_of_an_ideal_solar_cell_0.5_μm_thick_by_direct_absorption_percent": 0.7}, "structure": {"cell": {"a": 7.991, "b": 5.318, "c": 6.783, "beta": 91.23}, "sites": [["Tl", "2a", 0, 0, 0], ["Fe", "2c", 0, 0, 0.5], ["P", "4i", 0.3496, 0, 0.2661], ["O", "4i", 0.2333, 0, 0.4384], ["O", "4i", 0.263, 0, 0.0617], ["O", "8j", 0.0373, 0.2612, 0.7234]], "relaxed_in": "r²SCAN+U (U = 2.5 eV on Fe)", "starting_structure": "a calculated one, made by putting other elements into a structure from the Materials Project or the Crystallography Open Database and relaxing it with the learned potential PET-OMat"}, "ground_state": {"method": "r²SCAN+U", "program": "dft", "energy_above_hull_meV_per_atom": 0, "magnetic_order": "antiferromagnetic"}, "notes_on_the_results": {"notes": ["Every transition is moved up by 1.06 eV, which makes the least direct gap 3.44 eV, as in HSE06. The band gap in HSE06 is 3.31 eV, and without phonons nothing is absorbed between the two.", "The transition across r²SCAN+U's least direct gap is forbidden or nearly so: its Kane energy 2|p|²/m is under 0.01 eV. No transition at that point up to 3.0 eV higher has a mean Kane energy of 1 eV.", "Some polarisation reaches 1 per μm at 3.59 eV, and at 3.88 eV all of them do, a spread of 0.29 eV. The first polarisation lies nearly perpendicular to the ac plane and the last at 38° from a, 89° apart.", "Up to 10 eV, the mean ε₂, smoothed by 0.1 eV, has peaks of 2.6 at 5.1 eV, 2.5 at 5.8 eV and 1.9 at 7.1 eV."]}, "run_times": {"this_property": ["HSE06 single point with band energies (24 atoms, 30 k-points, bands at 10 k-points, spin-polarised): 94 s on 16 vCPUs (Intel Xeon).", "r²SCAN+U single point with independent-particle optics (24 atoms, 144 k-points, 72-point k-mesh for the optics, 163 bands, k·p interpolation between the k-points, spin-polarised): 2.4 min on 16 vCPUs (Intel Xeon).", "r²SCAN+U single point with independent-particle optics (24 atoms, 144 k-points, 1 k-point for the optics, 43 empty bands, spin-polarised): 1.8 min on 16 vCPUs (Intel Xeon).", "Together these used 92 vCPU-minutes."]}}